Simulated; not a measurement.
{"material": "Co in Au", "family": "solutes and stacking faults in silver and gold", "design": {"metal": "Au", "solute": "Co"}, "method": "The DFT code. r²SCAN with PAW at 420 eV and Gaussian smearing of 0.2 eV, extrapolated to none. Periodic stacks of six close-packed layers of four atoms, with and without an intrinsic fault, have their atoms relaxed in a fixed cell, on a mesh of 15×15×5 k-points, or 17×17×6 in Cu. A solute's volume comes from the stress in a cube of 108 atoms, which the learned potential PET-OMat relaxes first. It has 6×6×6 k-points, or 3×3×3 where a solute off centre leaves too little symmetry, which moved three solutes' volumes by 0.3 to 0.8 Å³. Solutes from Ti to Co, Nb to Ru and Ta to Os are given a starting spin. If PET-OMat finds that a rattle lowers any stack with the solute, all four start from its rattled minima. Those stacks, and the ones with spin in Ag or Au, have 11×11×4 k-points, or 13×13×5 in Cu.", "check_against_measurements": {"summary": "Six pure metals' faults were compared with the medians of electron microscopy's values (among them Cockayne 1971, Stobbs 1971, Jenkins 1972, Carter 1977, Mills 1989 and Balk 2001), and the ratio between two of them was about 30% off. Five solutes' slopes were 1.6 mJ/m² off for each at.%, against 2.7 for predicting no change: Sn in Ag (Ruff 1967), and in Cu, where ours were all steeper, Al (Carter 1977 and others), Mn (Phil. Mag. A 56, 161, 1987), Zn (Howie 1961) and Ge (J. Phys. Soc. Japan 18 Suppl. II, 118, 1963), the last two being single alloys of 8 to 10 at.% that we set against other studies' pure Cu. A sixth, Mg in Al (Kritzinger 1967), whose measured change is within its own error, was missed by 36. Those slopes took the pure metal as the zero. After tests in thicker stacks the third layer replaced it, and the same five are then 0.95 mJ/m² off, which is no fresh test. Differences between solutes were tested only within Cu, while nothing checks a solute in Au or the added volume.", "properties": {"slope of the stacking-fault energy": {"bar": "missed, with an error of 1.6 mJ/m² on five solutes in Cu and Ag, which is just at the bar and beats the 2.7 of predicting no change, though counting an imprecise measurement in Al would make both about 15, and the slope's zero has since been changed", "least_change_taken_as_resolved": "2.4 mJ/m² per at.%"}}}, "no_result": "By r²SCAN, Co keeps a moment of 2.1 µB in Au. Such a solute can settle in different states of nearly the same moment, two of which lay 0.7 eV apart by that method in an unrelaxed cell of Au₂₃Co. This exercise doesn't search them, so it gives no value.", "run_times": ["r²SCAN equation of state in the DFT code (1 atoms): 14 s on 16 vCPUs (Intel Xeon).", "vibrations with the learned potential PET-OMat (108 atoms): 68 s on 16 vCPUs (Intel Xeon).", "search for sites, and vibrations, with the learned potential PET-OMat (108 atoms): 98 s on 16 vCPUs (Intel Xeon).", "r²SCAN relaxation (108 atoms): 155 s on 16 vCPUs (AMD EPYC).", "r²SCAN relaxation (108 atoms): 354 s on 60 vCPUs (AMD EPYC)."]}